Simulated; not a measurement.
{"formula": "Sr3Te2Se", "space_group": "Immm", "property": "electric field gradients and quadrupole couplings", "method": {"name": "r²SCAN+rVV10", "program": "dft", "known_error": "In our tests on 74 crystals, 83 quadrupole couplings of various elements lay typically 10% from the measured ones, and within 25% four times in five, though small ones can be far off."}, "notes": ["The gradients are for atoms at rest. Vzz is the tensor's principal value of largest size. A coupling is the size of eQVzz/h, for the isotope's tabulated quadrupole moment Q (Stone, IAEA, INDC(NDS)-0833, 2021). A site's number counts its element's sites in the structure's order.", "Spin–orbit coupling is left out, which can move the gradients at and beside Te. In our tests it moved some heavy elements' by next to nothing, and Bi's in Bi₂Se₃ by over half.", "The remaining notes are on the crystal's structure and ground state.", "The gap in r²SCAN+rVV10 is typically 20 to 30% too narrow, by our tests.", "With spin–orbit coupling a gap in r²SCAN+rVV10 is usually too narrow, so it needn't be nearer the real one than the gap without."], "structure": {"cell": {"a": 4.601, "b": 6.546, "c": 13.867}, "sites": [["Sr", "2a", 0, 0, 0], ["Sr", "4i", 0, 0, 0.3438], ["Te", "4j", 0.5, 0, 0.1691], ["Se", "2d", 0.5, 0, 0.5]], "relaxed_in": "r²SCAN+rVV10", "starting_structure": "a calculated one from the Alexandria database"}, "values": {"sites": {"Sr1": {"Vzz_1e21_V_per_m2": 2.09, "asymmetry": 0.24, "Vzz_axis": "along b (towards a neighbouring Se)", "isotope": "87Sr", "quadrupole_coupling_size_MHz": 15.4, "highest_NQR_line_MHz": 2.56}, "Sr2": {"Vzz_1e21_V_per_m2": -0.65, "asymmetry": 0.69, "Vzz_axis": "along b (towards a neighbouring Te)", "isotope": "87Sr", "quadrupole_coupling_size_MHz": 4.76, "highest_NQR_line_MHz": 0.762}, "Te": {"Vzz_1e21_V_per_m2": 1.66, "asymmetry": 0.29}, "Se": {"Vzz_1e21_V_per_m2": -2.09, "asymmetry": 0.53}}}, "ground_state": {"method": "r²SCAN+rVV10", "program": "dft", "energy_above_hull_meV_per_atom": 20, "magnetic_order": "none"}, "run_times": {"this_property": ["r²SCAN+rVV10 single point with electric field gradients (6 atoms, 200 k-points): 17 s on 4 vCPUs (AMD EPYC)."]}}